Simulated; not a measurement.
{"formula": "Na2ZnSi3O8", "space_group": "P2_1", "property": "refractive index and optical absorption", "method": {"name": "r²SCAN by independent particles, moved to HSE06's gap, without excitons, local fields, phonons or spin–orbit coupling", "program": "dft", "known_error": "In our tests on 54 crystals with direct gaps over 1.2 eV, it missed the refractive index measured below the gap by 3% on average, while Abbe numbers were about a quarter too high, and absorption near the edge was often only half the measured."}, "notes": ["The remaining notes are on the crystal's structure and ground state.", "The gap in r²SCAN is typically 20 to 30% too narrow, by our tests."], "values": {"refractive_index_at_long_wavelengths": 1.55, "electronic_permittivity": 2.41, "refractive_index_at_589_nm": 1.57, "birefringence_at_long_wavelengths": 0.003, "birefringence_at_589_nm": 0.003, "abbe_number": 70, "onset_of_direct_absorption_at_1_per_μm_eV": 6.26, "onset_above_band_gap_eV": 0.34, "onset_of_direct_absorption_at_10_per_μm_eV": 7.53, "direct_absorption_at_589_nm_per_μm": 0, "efficiency_of_an_ideal_solar_cell_0.5_μm_thick_by_direct_absorption_percent": 0.0}, "structure": {"cell": {"a": 6.39, "b": 8.585, "c": 6.645, "beta": 103.78}, "sites": [["Na", "2a", 0.0895, 0, 0.4703], ["Na", "2a", 0.3309, 0.4392, 0.2181], ["Zn", "2a", 0.4662, 0.6284, 0.6056], ["Si", "2a", 0.0898, 0.1351, 0.9877], ["Si", "2a", 0.2528, 0.8174, 0.8956], ["Si", "2a", 0.3512, 0.3004, 0.7329], ["O", "2a", 0.0788, 0.9603, 0.8857], ["O", "2a", 0.1311, 0.2592, 0.8143], ["O", "2a", 0.1579, 0.6646, 0.9921], ["O", "2a", 0.2499, 0.1509, 0.2082], ["O", "2a", 0.2852, 0.7932, 0.6677], ["O", "2a", 0.2918, 0.4407, 0.5695], ["O", "2a", 0.4348, 0.1433, 0.6493], ["O", "2a", 0.4785, 0.8652, 0.0553]], "relaxed_in": "r²SCAN", "starting_structure": "a measured one from the Crystallography Open Database"}, "ground_state": {"method": "r²SCAN", "program": "dft", "energy_above_hull_meV_per_atom": 0, "magnetic_order": "none"}, "notes_on_the_results": {"notes": ["Every transition is moved up by 1.23 eV, which makes the least direct gap 5.92 eV, as in HSE06. That is also its band gap.", "The transition across r²SCAN's least direct gap, at Γ, is weak: its Kane energy 2|p|²/m is 0.53 eV, as a mean over polarisations. The first transition at that point whose mean Kane energy is 1 eV or more lies 0.46 eV higher.", "Direct absorption that is under 1 per μm, but can still matter in a thick piece, begins at the least direct gap of 5.92 eV.", "Some polarisation reaches 1 per μm at 5.97 eV, and at 6.62 eV all of them do, a spread of 0.65 eV. The first polarisation lies along b and the last nearly perpendicular to the ab plane, 90° apart.", "The onsets share the error of HSE06's gap. In our tests on crystals other than halides to which it gave 4 to 6 eV, HSE06 missed 14 measured band gaps by 0.4 eV on average, nearly always too narrow, and 28 edges of absorption by as much, either way."]}, "run_times": {"this_property": ["HSE06 single point with band energies (28 atoms, 20 k-points, bands at 6 k-points): 55 s on 16 vCPUs (AMD EPYC).", "r²SCAN single point with independent-particle optics, 2 runs (28 atoms, 60 k-points): 21 s (1 k-point for the optics, 51 empty bands) and 5.3 min (79 empty bands) on 16 vCPUs (AMD EPYC).", "Together these used 1.8 vCPU-hours."]}}